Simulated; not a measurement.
{"formula": "Cs2IrCl4F2", "space_group": "C2/m", "property": "refractive index and optical absorption", "method": {"name": "r²SCAN+rVV10 by independent particles, moved to HSE06's gap, without excitons, local fields, phonons or spin–orbit coupling", "program": "dft", "known_error": "We have no test on magnets, and in our tests on 54 other crystals with direct gaps over 1.2 eV, it missed the refractive index measured below the gap by 3% on average."}, "notes": ["Spin–orbit coupling, which is left out, may change the gap and this spectrum.", "The onsets share the error of HSE06's gap. In our one test on a magnet of a 4d or 5d metal HSE06's gap was about 2 eV wider than the measured one, and in 44 magnetic insulators of 3d metals it missed by 0.7 eV on average.", "The remaining notes are on the crystal's structure and ground state.", "Without a U, the gap in r²SCAN+rVV10 of a compound with moments on an open d shell can be several times too narrow.", "The magnetic orders were compared without spin–orbit coupling, which is strong on Ir, and can change which is lowest.", "r²SCAN+rVV10 can choose the wrong magnetic order, or give one to a crystal that really has none."], "caution": "Some of these results are doubtful; see the notes after them.", "values": {"refractive_index_at_long_wavelengths": 1.84, "electronic_permittivity": 3.37, "refractive_index_at_589_nm": 1.77, "refractive_index_at_589_nm_by_polarisation": {"at 22° from a": 1.65, "at 17° from b": 1.81, "at 11° from c": 1.89}, "birefringence_at_long_wavelengths": 0.157, "birefringence_at_589_nm": 0.237, "abbe_number": null, "onset_of_direct_absorption_at_1_per_μm_eV": 1.76, "onset_above_band_gap_eV": 0.09, "onset_of_direct_absorption_at_10_per_μm_eV": 1.8, "direct_absorption_at_589_nm_per_μm": 4.6, "efficiency_of_an_ideal_solar_cell_0.5_μm_thick_by_direct_absorption_percent": 14.1}, "structure": {"cell": {"a": 11.697, "b": 6.924, "c": 5.804, "beta": 100.75}, "sites": [["Cs", "4i", 0.3298, 0, 0.6679], ["Ir", "2a", 0, 0, 0], ["Cl", "8j", 0.0893, 0.2382, 0.8124], ["F", "4i", 0.134, 0, 0.2539]], "relaxed_in": "r²SCAN+rVV10", "starting_structure": "a calculated one from the Alexandria database"}, "ground_state": {"method": "r²SCAN+rVV10", "program": "dft", "energy_above_hull_meV_per_atom": 40, "magnetic_order": "antiferromagnetic"}, "notes_on_the_results": {"notes": ["Every transition is moved up by 1.32 eV, which makes the least direct gap 1.76 eV, as in HSE06. The band gap in HSE06 is 1.67 eV, and without phonons nothing is absorbed between the two.", "The transition across r²SCAN+rVV10's least direct gap is forbidden or nearly so: its Kane energy 2|p|²/m is under 0.01 eV. No transition at that point up to 3.0 eV higher has a mean Kane energy of 1 eV. But absorption is strong just above that gap, so the transition across the least direct gap doesn't describe the edge.", "Some polarisation reaches 1 per μm at 1.76 eV, and at 2.06 eV all of them do, a spread of 0.30 eV. The first polarisation lies at 32° from a and the last at 35° from b, 27° apart. In between, the strongest absorption falls back to 0.00 per μm, at 1.92 eV.", "Up to 9 eV, the mean ε₂, smoothed by 0.1 eV, has 7 peaks, of which the lowest in energy and the most prominent are 0.47 at 2.7 eV, 1.1 at 3.7 eV, 2.7 at 5.8 eV and 3.3 at 6.7 eV.", "Light of 589 nm lies above the direct gap, so the index there is the real part of a complex one, which we haven't tested and which can change fast with the wavelength. The mean index rises by 0.1719 from 656 to 486 nm, for an Abbe number of 4.4, which doesn't count, since the crystal absorbs at or near those wavelengths.", "Sunlight (AM1.5G) offers 23.4 mA/cm² above the band gap of 1.67 eV, of which a film 500 nm thick on a mirror, with no reflection at its front, absorbs 11.4 by direct transitions. With only the radiative loss of a perfect absorber with that gap, a film's efficiency would be 14.1%. That is as uncertain as the absorption near the edge.", "The shift exceeds the gap that it corrects, so the strength of the absorption near the edge is uncertain. Where that absorption is strong, the index is uncertain too, even at long wavelengths. In a magnet one shift for all transitions is crude, and those within an ion's own shell, which colour many such crystals, are missing. If p, d or f levels of Ir form a band edge, spin–orbit coupling mixes them, which can brighten a weak or forbidden transition, though not one that parity forbids, and can shrink the spread between polarisations."]}, "run_times": {"this_property": ["HSE06 single point with band energies (18 atoms, 18 k-points, bands at 7 k-points, spin-polarised): 1.7 min on 16 vCPUs (Intel Xeon).", "r²SCAN+rVV10 single point with independent-particle optics (18 atoms, 96 k-points, 171 bands, k·p interpolation between the k-points, spin-polarised): 1.9 min on 16 vCPUs (Intel Xeon).", "r²SCAN+rVV10 single point with independent-particle optics (18 atoms, 96 k-points, 1 k-point for the optics, 33 empty bands, spin-polarised): 1.8 min on 16 vCPUs (Intel Xeon).", "Together these used 87 vCPU-minutes."]}}